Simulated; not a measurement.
{"formula": "Sc4AgZn3", "space_group": "P4/mmm", "property": "optical response and colour of a metal", "method": {"name": "r²SCAN", "program": "dft", "known_error": "In our tests on 21 metals, its reflectance near 633 nm missed the measured one by 4 percentage points in the median, but by 19 to 28 in copper, TiN and AuAl₂, and in an earlier test by 38 in VN."}, "notes": ["The spectrum is that of independent particles, without local fields or spin–orbit coupling. The free electrons' damping isn't calculated, but taken as 0.1 eV. The transitions between bands are smeared by 0.1 eV, and their lifetimes, which would smooth peaks and dips, are left out.", "A reflectance is a flat surface's at normal incidence, and the colour is that of its mirror reflection in daylight. They and ε are means over polarisations. The film is free-standing and has that mean ε, and the sunlight is AM1.5G. The sphere is far smaller than the wavelength, and a value for a range is a mean over photon energy.", "The lowest plasmon is taken as the first energy at which ε₁ rises through zero with an ε₂ under 2, or under 5 if that zero is sharp. The strongest peak of energy loss can lie far higher. Over 8 eV ε₁ often grazes zero, so the plasmon can be many eV wide, and another zero could have counted. Its energy hasn't been tested against measurement."], "structure": {"cell": {"a": 3.35, "c": 13.418}, "sites": [["Sc", "2g", 0, 0, 0.1309], ["Sc", "2g", 0, 0, 0.377], ["Ag", "1c", 0.5, 0.5, 0], ["Zn", "1d", 0.5, 0.5, 0.5], ["Zn", "2h", 0.5, 0.5, 0.2549]], "relaxed_in": "r²SCAN", "starting_structure": "a guess, made by putting other elements into a known structure and scaling its cell"}, "values": {"unscreened_plasma_energy_of_free_electrons_eV": 4.2, "least_unscreened_plasma_energy_over_polarisations_eV": 3.93, "polarisation_of_plasmon_and_onset": "none, as they are those of the mean ε", "lowest_plasmon_eV": 12.74, "interband_onset_eV": null, "reflectance_percent": {"450 nm": 45, "550 nm": 45, "633 nm": 49, "650 nm": 50}, "permittivity_at_633_nm": {"ε1": -0.9, "ε2": 14}, "interband_ε2": {"0.5 eV": 38, "0.75 eV": 21, "1 eV": 14, "1.25 eV": 16, "1.5 eV": 17, "2 eV": 13, "3 eV": 9.9, "5 eV": 7.8}, "plasmonic_quality_−ε1/ε2_at_633_nm": 0.06, "colour_CIELAB": {"L*": 73, "a*": 3, "b*": 1, "C*": 3}, "sunlight_absorbed_by_an_opaque_piece_percent": 47, "daylight_through_a_10_nm_film_percent": 34, "width_of_hyperbolic_range_eV": 0.0, "absorption_of_a_small_sphere_in_water_um2_per_um3": {"400 to 700 nm": 20, "700 to 1350 nm": 8.1}, "mean_interband_ε2_from_800_to_2500_nm": 20}, "ground_state": {"method": "r²SCAN", "program": "dft", "energy_above_hull_meV_per_atom": 0, "magnetic_order": "none"}, "notes_on_the_results": {"notes": ["The free electrons' plasma energy is 4.20 eV (4.3 across c and 3.9 along c). The mean ε₁ first rises through zero at 1.20 eV, but with an ε₂ of 15 that is too damped to count as a plasmon. The lowest zero that is sharp, or has little loss, is the plasmon at 12.74 eV.", "Up to 8 eV, the mean ε₂ of the transitions between bands has local peaks of 18 at 1.4 eV and 11 at 6.0 eV. It is already over 1 at 0.3 eV, the lowest energy that is looked at, so no onset is given. A clear window, in which it stays under 1 just above the plasmon, is looked for only where the plasmon lies under 5 eV.", "At 633 nm, depending on the polarisation, it reflects 50% across c and 48% along c, a contrast of 2 points.", "Between 0.5 and 5 eV, a small sphere of it in water absorbs with its most prominent peak at 4.32 eV, where its cross-section for each volume is 56 μm² per μm³ and ε is −0.26 + 6.2i for the polarisation that absorbs most. The sphere's plasmon needs ε₁ near −3.5 and a small ε₂.", "From 1.19 eV to 1.70 eV, ε₁ is negative for one polarisation and positive for another, and that is the widest of several such stretches. But to count as hyperbolic it has to be larger in size than ε₂ in both, and no such range is 0.05 eV wide. Within that stretch it comes nearest at 1.40 eV, where ε is 1.6 + 18i across c and −1.5 + 18i along c."]}, "run_times": {"this_property": ["r²SCAN single point with independent-particle optics (8 atoms, 392 k-points, 117 bands, k·p interpolation between the k-points): 2.5 min on 4 vCPUs (Intel Xeon)."]}}